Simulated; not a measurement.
{"formula": "SnO", "space_group": "Pmn2_1", "property": "Seebeck coefficient against doping and temperature", "of": {"carriers": "holes"}, "method": {"name": "Boltzmann equation at a constant relaxation time, on r²SCAN's bands with spin–orbit coupling and without rVV10", "program": "The DFT code and BoltzTraP2 26.3.1"}, "notes": ["BoltzTraP2 interpolated the bands from 512 k-points that symmetry leaves distinct, and misses further points near the edges by about 1 meV.", "Each mass is that of one parabolic band with as many holes and the same conductivity or Seebeck coefficient.", "The values without an axis are for grains of all orientations side by side.", "While one sign of carrier conducts, the coefficient depends on how the relaxation time changes with energy, and not on its length. The second set of values has scattering in proportion to the density of states, which in doped crystals missed measurements by more, nearly always falling short, and sometimes had the wrong sign.", "Doping only moves the Fermi level in the static crystal's bands, which is crude at 10²¹ per cm³. Phonon drag and polarons are left out, and whether the crystal can be so doped or so heated isn't calculated.", "The remaining notes are on the crystal's structure and ground state.", "A real form can lie above another if it is made at high pressure or temperature. DFT can also misrank two forms, as r²SCAN puts rutile above anatase, and hcp Co above bcc.", "The gap in r²SCAN+rVV10 is typically 20 to 30% too narrow, by our tests."], "caution": "Some of these results are doubtful; see the notes after them.", "values": {"net_doping_per_cm3": [1e+18, 1e+19, 1e+20, 1e+21], "seebeck_coefficient_microvolt_per_K": {"300 K": [544, 347, 159, 41], "600 K": [628, 430, 236, 83], "900 K": [683, 485, 290, 126]}, "seebeck_coefficient_with_scattering_by_density_of_states_microvolt_per_K": {"300 K": [508, 311, 128, 19], "600 K": [586, 388, 196, 42], "900 K": [631, 433, 238, 65]}, "seebeck_coefficient_by_axis_microvolt_per_K": {"a": {"300 K": [596, 398, 203, 67], "600 K": [691, 494, 297, 134], "900 K": [768, 570, 374, 202]}, "b": {"300 K": [543, 346, 158, 39], "600 K": [625, 427, 233, 77], "900 K": [676, 478, 283, 115]}, "c": {"300 K": [542, 344, 156, 38], "600 K": [623, 425, 232, 77], "900 K": [675, 477, 282, 115]}}, "conductivity_over_relaxation_time_1e18_per_ohm_m_s": {"300 K": [0.035, 0.35, 3.4, 28], "600 K": [0.032, 0.32, 3.2, 28], "900 K": [0.03, 0.3, 3.0, 27]}, "conductivity_over_relaxation_time_by_axis_1e18_per_ohm_m_s": {"a": {"300 K": [0.0035, 0.036, 0.42, 7.9], "600 K": [0.0052, 0.052, 0.56, 8.6], "900 K": [0.0069, 0.069, 0.72, 9.8]}, "b": {"300 K": [0.06, 0.6, 5.8, 47], "600 K": [0.055, 0.55, 5.4, 45], "900 K": [0.05, 0.5, 4.9, 42]}, "c": {"300 K": [0.04, 0.4, 3.9, 30], "600 K": [0.037, 0.36, 3.6, 29], "900 K": [0.033, 0.33, 3.3, 28]}}, "undoped_seebeck_coefficient_microvolt_per_K": {"900 K": -388}, "undoped_seebeck_coefficient_with_scattering_by_density_of_states_microvolt_per_K": {"900 K": -784}, "undoped_seebeck_coefficient_by_axis_microvolt_per_K": {"a": {"900 K": -952}, "b": {"900 K": 58}, "c": {"900 K": 77}}, "undoped_conductivity_over_relaxation_time_1e18_per_ohm_m_s": {"900 K": 0.00034}, "undoped_conductivity_over_relaxation_time_by_axis_1e18_per_ohm_m_s": {"a": {"900 K": 0.00045}, "b": {"900 K": 0.00034}, "c": {"900 K": 0.00022}}, "undoped_carriers_of_each_sign_per_cm3": {"900 K": 3400000000000000.0}, "fermi_level_below_the_valence_band_top_eV": {"300 K": [-0.1, -0.04, 0.03, 0.23], "600 K": [-0.26, -0.14, -0.01, 0.22], "900 K": [-0.43, -0.25, -0.07, 0.2]}, "conductivity_mass_in_electron_masses": {"300 K": [0.81, 0.81, 0.83, 0.99], "600 K": [0.87, 0.87, 0.89, 1.0], "900 K": [0.93, 0.94, 0.95, 1.1]}, "seebeck_mass_in_electron_masses": {"300 K": [1.5, 1.5, 1.4, 1.4], "600 K": [1.4, 1.4, 1.4, 1.5], "900 K": [1.4, 1.4, 1.5, 1.6]}, "highest_power_factor_over_relaxation_time_1e10_W_per_m_K2_s": {"300 K": 8.6, "600 K": 21, "900 K": 42}, "doping_at_that_power_factor_per_cm3": {"300 K": 1e+20, "600 K": 3e+20, "900 K": 1e+21}, "seebeck_coefficient_at_that_power_factor_microvolt_per_K": {"300 K": 151, "600 K": 146, "900 K": 126}, "gap_of_these_bands_eV": 1.62}, "structure": {"cell": {"a": 3.303, "b": 5.757, "c": 4.001}, "sites": [["Sn", "2a", 0, 0.2295, 0], ["O", "2a", 0, 0.8936, 0.2156]], "relaxed_in": "r²SCAN+rVV10", "starting_structure": "a calculated one from the Materials Project"}, "ground_state": {"method": "r²SCAN+rVV10", "program": "dft", "energy_above_hull_meV_per_atom": 130, "magnetic_order": "none"}, "notes_on_the_results": {"notes": ["The bands have a gap of 1.62 eV, against a gap of 1.70 eV without spin–orbit coupling.", "Within 0.3 eV of their top, the valence bands have maxima at Γ (one valley).", "The undoped values hang on the gap, and the coefficient above all on the assumption that electrons and holes have the same relaxation time. At 900 K they hold only for a perfect crystal, since a real one's defects can outnumber so few carriers. At 900 K the coefficient can be tens of μV/K off, since the sums count no state over 18 kT from the Fermi level. At 300 and 600 K the gap is too wide for the sums to give them.", "The highest power factor is sought among the dopings of 10¹⁷ to 10²¹ per cm³ that give the coefficient the carriers' own sign, and leave the Fermi level within 0.5 eV of the gap. At 900 K it is still rising at one of those limits.", "The remaining notes are on the crystal's structure and ground state.", "Another structure of this formula, a measured one (COD 1100021) in space group P4/nmm, lies 91 meV per atom below the crystal."], "on_the_method": {"known_error": "In our only tests with gaps over 1 eV in r²SCAN, on three oxides and TiCoSb, whose gaps reach 2.2 eV, it fell short of all 14 measured coefficients, typically by a third."}}, "run_times": {"this_property": ["r²SCAN single point, 2 runs (4 atoms): 3 s (120 k-points) and 7 s (490 k-points) on 4 vCPUs (Intel Xeon 6975P-C).", "r²SCAN single point with band energies, 3 runs (4 atoms, 120 k-points): from 3 s (bands at 20 k-points) to 8 s (bands at 151 k-points) on 4 vCPUs, summing to 15 s.", "r²SCAN+SOC single point with band energies, 2 runs (4 atoms, 120 k-points): 12 s (bands at 33 k-points) and 22 s (bands at 96 k-points) on 4 vCPUs (AMD EPYC).", "r²SCAN+SOC single point with band energies, 2 runs (4 atoms, 120 k-points): 12 s (bands at 227 k-points) and 15 s (bands at 196 k-points) on 16 vCPUs (AMD EPYC).", "BoltzTraP2, band interpolation and Boltzmann transport (4 atoms, 8 bands, 512 irreducible k-points): 34 s on 4 vCPUs (AMD EPYC).", "BoltzTraP2, band interpolation and search for valleys (4 atoms, 8 bands, 512 irreducible k-points): 30 s on 4 vCPUs (AMD EPYC).", "Together these used 15 vCPU-minutes."]}}